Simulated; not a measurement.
{"formula": "TiCu2", "space_group": "Cmcm", "property": "magnetic moments under pressure", "method": {"name": "r²SCAN, from cells of slightly less and more volume with the shape and atoms relaxed, at 0 K", "program": "dft", "known_error": "In our tests of r²SCAN on three strongly magnetic metals, the net moment's fall with pressure was within 12% of the measured one in two of them, but three times too small in YFe₂, and in 29 crystals whose d ln m/d ln V was 1 or more, another meta-GGA found no magnetic order in half, and typically differed by a factor of two in the rest."}, "notes": ["The remaining notes are on the crystal's structure and ground state.", "r²SCAN can give a metal moments that are too large, or that the real one lacks, and can choose the wrong order."], "values": {"log_moment_slope_with_log_volume": 1.1, "hydrostatic_bulk_modulus_GPa": 150}, "structure": {"cell": {"a": 7.946, "b": 4.527, "c": 4.371}, "sites": [["Ti", "4c", 0, 0.2054, 0.25], ["Cu", "8g", 0.1729, 0.6875, 0.25]], "relaxed_in": "r²SCAN", "starting_structure": "a calculated one from the Materials Project"}, "ground_state": {"method": "r²SCAN", "program": "dft", "energy_above_hull_meV_per_atom": 0, "magnetic_order": "antiferromagnetic"}, "notes_on_the_results": {"notes": ["With 2% less and more volume (steps of 0.02 in ln V), and the shape and atoms relaxed, in the same magnetic order, the pressure changes by +3.14 and −2.87 GPa, which is a bulk modulus of 150 GPa. Each 1% of volume changes a by 0.36%, b by 0.29% and c by 0.35%.", "The integral of the spin density's size, which is 0.29 μB per atom, changes by −2.12% when squeezed and by +2.28% when stretched, so d ln m/d ln V is 1.10."]}, "run_times": {"this_property": ["r²SCAN relaxation in a fixed cell, 6 runs (12 atoms, 576 k-points, spin-polarised): from 36 s (3 steps) to 88 s (4 steps) on 16 vCPUs, summing to 5.3 min."]}}